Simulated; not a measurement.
{"formula": "TiRhAs", "space_group": "F-43m", "property": "band gap", "method": {"name": "HSE06, without phonons or spin–orbit coupling, but for the values that name the coupling", "program": "dft"}, "notes": ["HSE06's band edges were sought on its k-mesh, at points where the ground state's bands lie at or near their edges, and where its own levels pointed to a narrower gap. So a place that symmetry doesn't fix is usually taken from those bands, and is only rough.", "Coordinates of k are in the reciprocal axes of the conventional cell."], "values": {"band_gap_eV": 1.63, "gap_type": "indirect", "valence_top_at": "Γ", "conduction_bottom_at": "X", "least_direct_gap_eV": 2.37, "least_direct_gap_at": "near k = (0.11, 0.11, 0)", "band_gap_with_spin_orbit_eV": 1.59}, "structure": {"cell": {"a": 5.856}, "sites": [["Ti", "4a", 0, 0, 0], ["Rh", "4c", 0.25, 0.25, 0.25], ["As", "4b", 0.5, 0.5, 0.5]], "relaxed_in": "r²SCAN", "starting_structure": "a calculated one from the Open Quantum Materials Database"}, "ground_state": {"method": "r²SCAN", "program": "dft", "energy_above_hull_meV_per_atom": 0, "band_gap_eV": 1.04, "magnetic_order": "none"}, "notes_on_the_results": {"notes": ["The gap with spin–orbit coupling is HSE06's, less the 0.04 eV that the coupling takes from the gap in r²SCAN on this structure."], "on_the_method": {"known_error": "In our tests on 13 compounds of Ru, Rh or Os without moments, to which it gave under 2.3 eV, HSE06's gap was always wider than the measured one, by 0.35 eV on average."}}, "run_times": {"this_property": ["HSE06 single point with band energies (3 atoms, 7×7×7 k-mesh, bands at 6 k-points): 18 s on 16 vCPUs (AMD EPYC).", "r²SCAN+SOC single point with band energies (3 atoms, 6×6×6 k-mesh, with a search for the band edges over many further k-points): 11 s on 4 vCPUs (AMD EPYC).", "Together these used 5.5 vCPU-minutes.", "Of these, the runs added for a study of the band edges with spin–orbit coupling (methods run: r²SCAN+SOC) used 44 vCPU-seconds.", "A calculation may also rest on runs that weren't added for it."]}}